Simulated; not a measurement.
{"material": "amorphous Be₂Pr₂O₅ on GaN", "family": "amorphous insulators on GaN and silicon carbide", "design": {"channel": "GaN", "host": "Pr", "guest": "Be", "share": 0.5, "nitrogen": 0}, "what": "one cell of amorphous Be₂Pr₂O₅", "formula": "Be24Pr24O60", "method": "Quenched from the melt with the learned potential PET-MAD, which also gave the vibrations, and relaxed with its cell in r²SCAN (our DFT code). The gap with vibrations is from one snapshot, so its difference from the gap at rest is noisy. A gap is at Γ. It passes over one filled level for every 20 anions, and up to as many empty ones that are spread over fewer than ten atoms. The optical permittivity is from r²SCAN in VASP.", "check_against_measurements": {"summary": "Barriers for holes were compared with 18 photoemission values from three groups, mostly of simple oxides on GaN. A change of insulator within one group's values was 0.63 eV off, against 1.03 eV for predicting no change, but among the metal oxides alone it was hardly better than predicting no change. Barriers for electrons failed the same check (1.6 eV off, no better than no change), and oxynitrides, the interface's own dipole and the other properties are unchecked.", "properties": {"barrier for holes": {"bar": "missed, with an error in a change of 0.63 eV, where 0.5 was allowed and predicting no change gives 1.03", "least_change_taken_as_resolved": "0.65 eV"}}, "failed": {"barrier for electrons": "an error in a change of 1.63 eV, against a bar of 0.50 and 1.60 for predicting no change"}}, "known_limit": "Against 12 measured cases on GaN and SiC, ten of this method's conduction edges were within about 0.8 eV, as often high as low. MgO's was about 3 eV too low, and that of an oxide of Al and Ti 1.5 eV too high. So a change in the barrier for electrons between insulators was no better than predicting none. Where our DFT code holds a lanthanide's 4f shell in the core, it uses pslibrary's PAW files with an added f projector. That projector was set by agreement with VASP, so a repeat in VASP isn't wholly independent.", "caveats": ["The learned potential treated Pr as La. DFT has Pr with its 4f shell in the core, so the edges leave out any 4f levels.", "By our own rule, a cell is partly crystallised if its cations' strongest Bragg peak is over half a perfect crystal's. Glassy ones have 0.15 to 0.4 of it, and some lie between.", "The hybrid's gaps of these glasses can miss those of real films by about 2 eV either way. Silica's is 9.9 eV against a measured 8.9 (Afanas'ev and Stesmans, 2000), and MgO's barriers on GaN are 2.3 eV for holes and 0.1 for electrons, against a measured 1.2 and 2.8 (Supardan and colleagues, 2019)."], "quench_ps": 15.0, "partly_crystallised": false, "density_g_cm3": 5.492, "optical_permittivity_zz": 3.778, "gap_ev": {"r2scan": 4.099, "hse06": 5.124, "dielectric_dependent_pbe0": 6.003, "dielectric_dependent_pbe0_with_vibrations": 5.695}, "cations": {"Be": {"anions_around": 3.5, "median_bond_angstrom": 1.589}, "Pr": {"anions_around": 7.417, "median_bond_angstrom": 2.482}}, "largest_force_left_ev_angstrom": 0.038, "structure_from_learned_potential": {"lattice_angstrom": [[11.22, 0.0, 0.0], [0.0, 11.22, 0.0], [0.0, 0.0, 11.22]], "sites_fractional": [["O", 0.7844, 0.4871, 0.563], ["O", 0.7743, 0.4205, 0.2906], ["O", 0.3403, 0.5474, 0.1016], ["Pr", 0.7786, 0.0607, 0.4376], ["O", 0.8542, 0.2491, 0.441], ["O", 0.8816, 0.0469, 0.6544], ["Pr", 0.4059, 0.9867, 0.8976], ["Pr", 0.386, 0.1766, 0.3512], ["Be", 0.3875, 0.4286, 0.4984], ["O", 0.1394, 0.1655, 0.7227], ["Be", 0.6907, 0.8912, 0.935], ["O", 0.7116, 0.7581, 0.9638], ["O", 0.0123, 0.3595, 0.3044], ["Pr", 0.8938, 0.5813, 0.3875], ["Pr", 0.3536, 0.2608, 0.7098], ["O", 0.5749, 0.6056, 0.3848], ["Be", 0.2089, 0.8097, 0.7609], ["Pr", 0.466, 0.6588, 0.9026], ["O", 0.9584, 0.7046, 0.9517], ["O", 0.7124, 0.9023, 0.6094], ["Be", 0.172, 0.1158, 0.8536], ["Be", 0.3998, 0.6578, 0.1565], ["Be", 0.7795, 0.97, 0.7057], ["Pr", 0.1504, 0.578, 0.9847], ["O", 0.3016, 0.9055, 0.058], ["O", 0.737, 0.9424, 0.2564], ["Be", 0.0255, 0.7208, 0.1741], ["O", 0.6025, 0.5503, 0.7821], ["O", 0.5712, 0.124, 0.7891], ["O", 0.4299, 0.4096, 0.8519], ["Be", 0.0318, 0.8821, 0.3139], ["O", 0.5524, 0.3119, 0.0815], ["O", 0.1977, 0.9397, 0.2477], ["O", 0.4777, 0.8196, 0.7675], ["Pr", 0.5747, 0.8025, 0.2974], ["O", 0.2621, 0.3693, 0.5543], ["Be", 0.2493, 0.821, 0.1671], ["O", 0.4827, 0.7441, 0.539], ["O", 0.1469, 0.9821, 0.5502], ["Be", 0.2883, 0.9998, 0.1575], ["O", 0.4513, 0.9605, 0.3958], ["O", 0.8815, 0.3954, 0.897], ["O", 0.0091, 0.5876, 0.198], ["Pr", 0.9201, 0.1803, 0.818], ["Be", 0.961, 0.443, 0.7974], ["Be", 0.668, 0.0764, 0.8857], ["Be", 0.4809, 0.4909, 0.725], ["O", 0.2076, 0.9578, 0.7985], ["O", 0.2524, 0.7305, 0.8785], ["O", 0.7605, 0.9667, 0.8407], ["Pr", 0.0878, 0.1996, 0.189], ["O", 0.0778, 0.778, 0.3996], ["Be", 0.8288, 0.7173, 0.8992], ["Pr", 0.6913, 0.675, 0.6286], ["O", 0.3459, 0.0694, 0.6449], ["O", 0.5332, 0.6785, 0.1212], ["Pr", 0.2759, 0.8376, 0.4332], ["Pr", 0.1967, 0.4994, 0.2955], ["O", 0.4548, 0.3693, 0.3847], ["O", 0.7501, 0.7154, 0.2031], ["Pr", 0.9707, 0.8554, 0.5778], ["Pr", 0.087, 0.8833, 0.9613], ["Be", 0.6902, 0.6715, 0.0817], ["Be", 0.2059, 0.0399, 0.6678], ["O", 0.2984, 0.1668, 0.8975], ["O", 0.8712, 0.2276, 0.1866], ["O", 0.0748, 0.5176, 0.4771], ["O", 0.3418, 0.5678, 0.458], ["O", 0.0489, 0.5471, 0.7953], ["Pr", 0.3444, 0.3125, 0.0429], ["O", 0.7063, 0.5294, 0.0514], ["Be", 0.8714, 0.3064, 0.3119], ["Pr", 0.654, 0.3783, 0.8985], ["O", 0.983, 0.994, 0.3859], ["O", 0.4855, 0.4128, 0.6083], ["Pr", 0.6802, 0.1342, 0.1413], ["O", 0.9549, 0.8368, 0.2027], ["O", 0.8281, 0.7386, 0.4835], ["O", 0.3474, 0.7468, 0.245], ["Pr", 0.9001, 0.4347, 0.1005], ["Pr", 0.1956, 0.5754, 0.6317], ["O", 0.0679, 0.0956, 0.9501], ["O", 0.2619, 0.321, 0.2386], ["Be", 0.1001, 0.046, 0.4387], ["O", 0.3491, 0.1184, 0.1544], ["Pr", 0.6459, 0.3432, 0.4757], ["O", 0.1465, 0.7441, 0.1147], ["O", 0.3912, 0.5999, 0.7134], ["O", 0.8467, 0.6992, 0.7637], ["O", 0.6186, 0.1831, 0.3246], ["O", 0.2731, 0.7783, 0.6379], ["Be", 0.8173, 0.8352, 0.2171], ["Be", 0.6423, 0.1882, 0.6882], ["Pr", 0.06, 0.3008, 0.5132], ["Be", 0.983, 0.6783, 0.8027], ["O", 0.7257, 0.2973, 0.7], ["Be", 0.465, 0.6277, 0.4634], ["O", 0.1586, 0.1576, 0.3902], ["Pr", 0.513, 0.9633, 0.6007], ["O", 0.7438, 0.1823, 0.9407], ["O", 0.1144, 0.3815, 0.0524], ["O", 0.9506, 0.3609, 0.6862], ["Pr", 0.5829, 0.4727, 0.2171], ["Be", 0.4063, 0.734, 0.6653], ["O", 0.6032, 0.9845, 0.9886], ["Be", 0.8199, 0.387, 0.6487], ["O", 0.6158, 0.147, 0.5619], ["O", 0.0677, 0.7769, 0.7473]]}, "structure_after_r2scan": {"lattice_angstrom": [[10.946, 0.068, 0.006], [0.068, 11.264, 0.174], [0.006, 0.174, 11.18]], "sites_fractional": [["O", 0.785, 0.486, 0.5643], ["O", 0.769, 0.4188, 0.2936], ["O", 0.3482, 0.5515, 0.1063], ["Pr", 0.7749, 0.0626, 0.4347], ["O", 0.8551, 0.2474, 0.4481], ["O", 0.8884, 0.0389, 0.6511], ["Pr", 0.3986, 0.9826, 0.882], ["Pr", 0.3872, 0.1826, 0.3514], ["Be", 0.3882, 0.426, 0.5017], ["O", 0.1343, 0.1625, 0.7285], ["Be", 0.683, 0.8923, 0.9302], ["O", 0.7121, 0.7598, 0.9567], ["O", 0.01, 0.3631, 0.3088], ["Pr", 0.8861, 0.5766, 0.3837], ["Pr", 0.3551, 0.2559, 0.716], ["O", 0.5822, 0.5966, 0.3891], ["Be", 0.2059, 0.8015, 0.7557], ["Pr", 0.473, 0.65, 0.8999], ["O", 0.9676, 0.7207, 0.9314], ["O", 0.7166, 0.9043, 0.5989], ["Be", 0.1623, 0.1354, 0.8664], ["Be", 0.4041, 0.6658, 0.1553], ["Be", 0.7785, 0.9691, 0.6997], ["Pr", 0.1447, 0.5866, 0.993], ["O", 0.302, 0.9135, 0.0575], ["O", 0.7362, 0.9443, 0.2556], ["Be", 0.0441, 0.7295, 0.2122], ["O", 0.6124, 0.5397, 0.7814], ["O", 0.5572, 0.136, 0.797], ["O", 0.426, 0.4111, 0.8537], ["Be", 0.043, 0.9008, 0.2918], ["O", 0.5518, 0.3097, 0.088], ["O", 0.1863, 0.9467, 0.2404], ["O", 0.4922, 0.8131, 0.7606], ["Pr", 0.584, 0.7965, 0.3032], ["O", 0.2642, 0.3633, 0.5538], ["Be", 0.2572, 0.8257, 0.1673], ["O", 0.4891, 0.7472, 0.5251], ["O", 0.1467, 0.9733, 0.5539], ["Be", 0.2837, 0.0071, 0.1538], ["O", 0.4409, 0.9642, 0.3961], ["O", 0.8798, 0.3859, 0.9056], ["O", 0.0105, 0.5917, 0.1986], ["Pr", 0.9118, 0.1738, 0.8122], ["Be", 0.9642, 0.434, 0.8077], ["Be", 0.6578, 0.0783, 0.8891], ["Be", 0.4869, 0.4848, 0.7263], ["O", 0.1893, 0.9377, 0.8005], ["O", 0.2587, 0.7175, 0.8723], ["O", 0.7497, 0.9718, 0.8331], ["Pr", 0.0929, 0.2017, 0.1994], ["O", 0.077, 0.7685, 0.3568], ["Be", 0.8313, 0.7291, 0.8861], ["Pr", 0.6871, 0.6701, 0.6227], ["O", 0.345, 0.0569, 0.6726], ["O", 0.5394, 0.684, 0.1204], ["Pr", 0.2746, 0.8334, 0.4317], ["Pr", 0.1956, 0.5036, 0.3023], ["O", 0.4572, 0.3749, 0.3853], ["O", 0.759, 0.7192, 0.1987], ["Pr", 0.9588, 0.8504, 0.567], ["Pr", 0.0829, 0.891, 0.9837], ["Be", 0.6931, 0.6745, 0.0802], ["Be", 0.1981, 0.0284, 0.6796], ["O", 0.2935, 0.1688, 0.9044], ["O", 0.8682, 0.2281, 0.1937], ["O", 0.0719, 0.5207, 0.4823], ["O", 0.3397, 0.5702, 0.4594], ["O", 0.0494, 0.5399, 0.8041], ["Pr", 0.339, 0.3179, 0.0429], ["O", 0.7063, 0.5306, 0.0503], ["Be", 0.8698, 0.3055, 0.317], ["Pr", 0.6573, 0.373, 0.9056], ["O", 0.9857, 0.9938, 0.3828], ["O", 0.4879, 0.4041, 0.6131], ["Pr", 0.6807, 0.1299, 0.1421], ["O", 0.9604, 0.8554, 0.1815], ["O", 0.8143, 0.7403, 0.4656], ["O", 0.3585, 0.7551, 0.2472], ["Pr", 0.9008, 0.434, 0.1075], ["Pr", 0.1982, 0.5779, 0.6401], ["O", 0.0598, 0.102, 0.9594], ["O", 0.2633, 0.3266, 0.2445], ["Be", 0.0995, 0.046, 0.4461], ["O", 0.3319, 0.1287, 0.1588], ["Pr", 0.6479, 0.3418, 0.4786], ["O", 0.1573, 0.7435, 0.1238], ["O", 0.4057, 0.599, 0.7036], ["O", 0.8473, 0.7089, 0.7503], ["O", 0.618, 0.1802, 0.3295], ["O", 0.2852, 0.782, 0.6345], ["Be", 0.8228, 0.8415, 0.2094], ["Be", 0.633, 0.1904, 0.6922], ["Pr", 0.0606, 0.305, 0.5184], ["Be", 0.9869, 0.6753, 0.7901], ["O", 0.7255, 0.2921, 0.7033], ["Be", 0.467, 0.6254, 0.4613], ["O", 0.1615, 0.1577, 0.4006], ["Pr", 0.5093, 0.9603, 0.593], ["O", 0.7413, 0.1753, 0.944], ["O", 0.1178, 0.3837, 0.0545], ["O", 0.9524, 0.3574, 0.6941], ["Pr", 0.5748, 0.4741, 0.2143], ["Be", 0.4155, 0.7326, 0.6611], ["O", 0.5951, 0.9836, 0.9888], ["Be", 0.8195, 0.3863, 0.6543], ["O", 0.607, 0.1468, 0.5676], ["O", 0.0771, 0.7463, 0.7065]]}, "run_times": ["r²SCAN and HSE06 on the channel's crystal in our DFT code (4 atoms): 11 s on 16 vCPUs (Intel Xeon).", "melt, quench and vibrations of the glass with PET-MAD, 6 runs (108 atoms): 1,600 to 2,698 s each on 4 vCPUs (AMD EPYC).", "r²SCAN relaxation of the glass in our DFT code, 6 runs (108 atoms): 219 to 462 s each on 16 vCPUs (Intel Xeon).", "levels of the glass in our DFT code, once with HSE06 and twice with dielectric-dependent PBE0, 6 runs (108 atoms): 269 to 442 s each on 16 vCPUs (Intel Xeon).", "melt and quench of the insulator on the channel with PET-MAD, 10 runs (294 atoms): 1,311 to 3,150 s each on 16 vCPUs (AMD EPYC).", "r²SCAN relaxation of the stack in our DFT code, 10 runs (384 atoms): 523 to 1,218 s each on 16 vCPUs (Intel Xeon)."]}